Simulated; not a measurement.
{"formula": "Ba3(PSe4)(PO4)", "space_group": "P-1", "property": "relaxed structure and formation energy", "method": {"name": "r²SCAN", "program": "dft", "known_error": "On compounds other than oxides and halides in our tests, it missed measured formation enthalpies by 0.06 eV per atom and volumes by 1.6% on average. Its competing phases and elements may have used any of our builds. Put on one zero, their energies agreed within 0.13 meV per atom in nine of ten, but about one magnetic run in fifty ended in another state."}, "notes": ["A learned potential took the relaxation's first steps, and DFT finished it. No distortion of lower symmetry was looked for, except any that an order of spins or orbitals brings, so the crystal may be unstable against one.", "The hull is built from a list of measured and predicted phases of these elements, in the same method. Most of those were relaxed by a learned potential and then loosely by DFT, which in a few left the potential's cell as it was.", "A label such as Ba1 counts that element's sites, in the structure's order.", "Our list of phases has no other structure of this formula, so none was compared.", "The gap in r²SCAN is typically 20 to 30% too narrow, by our tests."], "values": {"formation_energy_eV_per_atom": -2.231, "energy_above_hull_meV_per_atom": 0, "cohesive_energy_eV_per_atom": 4.87, "band_gap_eV": 1.76, "gap_is_direct": true, "least_direct_gap_eV": 1.76, "density_g_per_cm3": 4.72, "volume_Å3_per_atom": 23.12, "magnetic_order": "none", "dimensions_of_bonding": 3, "is_polar": false, "nearest_neighbours_Å": {"P–O": 1.54, "P–Se": 2.19, "Ba–O": 2.61}, "neighbours": {"Ba1": "5 O at 2.69 to 3.11 Å and 4 Se at 3.34 to 3.76 Å [1 more Se at 4.17 Å]", "Ba2": "2 O at 2.61 and 2.99 Å (52° apart) and 7 Se at 3.43 to 3.76 Å [1 more Se at 4.09 Å]", "Ba3": "5 O at 2.66 to 2.86 Å and 4 Se at 3.40 to 3.50 Å [1 more Se at 3.94 Å]", "P1": "4 O (2 at 1.54 and 2 at 1.55 Å)", "P2": "4 Se (1 at 2.19, 2 at 2.20 and 1 at 2.21 Å)", "O1, O2 and O4": "1 P at 1.54 to 1.55 Å and 3 Ba at 2.61 to 2.99 Å", "O3": "1 P at 1.54 Å and 3 Ba (1 at 2.66, 1 at 2.86 and 1 at 3.11 Å)", "Se1": "1 P at 2.19 Å and 3 Ba (1 at 3.44, 1 at 3.46 and 1 at 3.76 Å)", "Se2, Se3 and Se4": "1 P at 2.20 to 2.21 Å and 4 Ba at 3.34 to 3.76 Å"}, "shortest_distances_of_other_pairs_Å": {"Ba–P": 3.41}, "lowest_mixture_of_other_formulas": [{"formula": "Ba2P2O7", "space_group": "Pnma", "share_of_atoms": 0.483, "formation_energy_eV_per_atom": -3.018, "structure_is_from": "the Materials Project"}, {"formula": "Ba2P2Se6", "space_group": "P2_1/c", "share_of_atoms": 0.33, "formation_energy_eV_per_atom": -1.213, "structure_is_from": "the Materials Project"}, {"formula": "BaSe2", "space_group": "C2/c", "share_of_atoms": 0.099, "formation_energy_eV_per_atom": -1.628, "structure_is_from": "the Materials Project"}, {"formula": "BaSe", "space_group": "Fm-3m", "share_of_atoms": 0.088, "formation_energy_eV_per_atom": -2.389, "structure_is_from": "the Materials Project"}], "energy_above_that_mixture_meV_per_atom": -1}, "structure": {"cell": {"a": 6.838, "b": 7.162, "c": 12.753, "alpha": 82.3, "beta": 78.69, "gamma": 80.84}, "sites": [["Ba", "2i", 0.0407, 0.1851, 0.3512], ["Ba", "2i", 0.291, 0.7293, 0.113], ["Ba", "2i", 0.3534, 0.3171, 0.623], ["P", "2i", 0.1395, 0.6953, 0.3858], ["P", "2i", 0.394, 0.803, 0.8076], ["O", "2i", 0.0474, 0.1729, 0.5625], ["O", "2i", 0.0697, 0.5597, 0.3208], ["O", "2i", 0.254, 0.5946, 0.4744], ["O", "2i", 0.2801, 0.8203, 0.3054], ["Se", "2i", 0.2002, 0.0564, 0.8661], ["Se", "2i", 0.2458, 0.5465, 0.8578], ["Se", "2i", 0.3416, 0.2342, 0.1121], ["Se", "2i", 0.466, 0.8367, 0.6305]], "relaxed_in": "r²SCAN", "before_relaxation": {"source": "a calculated one from the Materials Project", "space_group": "P-1", "cell": {"a": 6.91, "b": 7.239, "c": 12.906, "alpha": 82.29, "beta": 78.8, "gamma": 80.92}, "sites": [["Ba", "2i", 0.0455, 0.1841, 0.3509], ["Ba", "2i", 0.2941, 0.7322, 0.1112], ["Ba", "2i", 0.3517, 0.3176, 0.6249], ["P", "2i", 0.1407, 0.6948, 0.3853], ["P", "2i", 0.3914, 0.8037, 0.8094], ["O", "2i", 0.0452, 0.1742, 0.5627], ["O", "2i", 0.0694, 0.5604, 0.32], ["O", "2i", 0.2569, 0.593, 0.4725], ["O", "2i", 0.2807, 0.8204, 0.3053], ["Se", "2i", 0.2051, 0.0592, 0.8686], ["Se", "2i", 0.2409, 0.55, 0.8612], ["Se", "2i", 0.342, 0.2359, 0.1122], ["Se", "2i", 0.4585, 0.8355, 0.6329]]}}, "notes_on_the_results": {"notes": ["Through its 5 O and 4 Se, Ba1 shares a face with 1 Ba, edges with 7 Ba and 4 P, and corners with 5 Ba and 1 P. Through its 2 O and 7 Se, Ba2 shares faces with 1 Ba and 1 P, edges with 6 Ba and 2 P, and corners with 7 Ba and 2 P. Through its 5 O and 4 Se, Ba3 shares a face with 1 Ba, edges with 8 Ba and 3 P, and corners with 2 Ba and 3 P. Through its 4 O, P1 shares edges with 5 Ba, and corners with 2 Ba. Through its 4 Se, P2 shares a face with 1 Ba, edges with 4 Ba, and corners with 4 Ba.", "The formation energy is relative to bcc Ba, black P (measured enthalpies usually start from red P or else from white P, which lies higher), O₂ molecules and trigonal Se.", "The relaxed crystal is itself among the listed phases, one from the Materials Project, and the Materials Project or the COD lists a sample in its space group.", "No moments survive from a start with parallel spins.", "The band gap is direct, at the zone-boundary point k = (0.5, 0, 0). The valence bands are as high at the zone-boundary point k = (0.5, 0, 0.5), to within 0.01 eV. Here k is in the reciprocal axes of the conventional cell."]}, "run_times": {"relaxation_and_ground_state": ["The learned potential PET-MAD, first guess at the structure, which DFT may not use (26 atoms): 13 s on 4 vCPUs (AMD EPYC).", "r²SCAN single point, 2 runs (26 atoms): 15 s (24 k-points, spin-polarised) and 21 s (72 k-points) on 16 vCPUs (AMD EPYC).", "r²SCAN relaxation (26 atoms, 24 k-points, 8 steps): 22 s on 16 vCPUs (AMD EPYC).", "r²SCAN single point with band energies, 3 runs (26 atoms, 24 k-points): from 12 s (bands at 15 k-points) to 27 s (bands at 73 k-points) on 16 vCPUs (AMD EPYC), summing to 58 s.", "Together these used 32 vCPU-minutes."]}}